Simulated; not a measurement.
{"formula": "Cd2Sn2As3P", "space_group": "C2", "property": "surface energy and band edges", "of": {"face": "(0 0 1)", "termination": "half a plane of As, with Cd at 0.76 Å beneath it as cut"}, "method": {"name": "r²SCAN+rVV10 on a slab, with HSE06 for the band edges that are marked so", "program": "dft", "known_error": "In our tests on ten faces, ionisation energies were on average 0.4 eV off in HSE06 and 0.8 in r²SCAN, and up to 1.1 and 1.7 too low (MgO), and seven faces' affinities 0.3 and 0.4 eV off on average, and up to 0.9 and 1.2; the surface energy is untested."}, "notes": ["The cut leaves half of one plane on each side, and a face that ends in a whole plane can have very different values.", "The cut breaks 7.4 Cd–As (2.65 Å) and 2.5 Sn–As (2.61 Å) bonds per nm², for the two new faces together.", "The slab is bare and stoichiometric. A learned potential (PET-OMat) chose its cut and starting positions, from which r²SCAN+rVV10 relaxed it, with its middle held. A reconstruction may have been missed.", "The values leave out spin–orbit coupling."], "caution": "Some of these results are doubtful; see the notes after them.", "values": {"surface_energy_J_per_m2": 0.73, "ionisation_energy_eV": 4.75, "electron_affinity_eV": 4.57, "ionisation_energy_hse06_eV": 4.87, "electron_affinity_hse06_eV": 4.36, "gap_at_face_eV": 0.18, "tensile_surface_stress_averaged_over_directions_N_per_m": 1.4, "outer_atoms_move_out_from_slab_middle_A": {"As": -0.28}}, "structure": {"cell": {"a": 13.291, "b": 6.078, "c": 6.041, "beta": 116.77}, "sites": [["Cd", "4c", 0.1203, 0, 0.8598], ["Sn", "4c", 0.1243, 0.4888, 0.3771], ["As", "2a", 0, 0.7384, 0], ["As", "4c", 0.2503, 0.7401, 0.7495], ["P", "2b", 0, 0.2547, 0.5]], "relaxed_in": "r²SCAN+rVV10", "starting_structure": "a calculated one from the Open Quantum Materials Database", "slab": {"atoms": 64, "thickness_A": 21.6, "surface_cell": {"a": 6.08, "b": 13.29, "gamma": 90.0}}}, "ground_state": {"method": "r²SCAN+rVV10", "program": "dft", "energy_above_hull_meV_per_atom": 2, "magnetic_order": "none"}, "notes_on_the_results": {"notes": ["Relaxing forms new As–As bonds of 2.49 Å.", "It moves Cd atoms by up to 2.1 Å, so the values are of a face that has rearranged, and may no longer end as it was cut.", "The remaining notes are on the crystal's structure and ground state.", "In r²SCAN+rVV10, a gap as narrow as this crystal's is often half the real one, or less."]}, "run_times": {"this_property": ["The learned potential PET-OMat, first guess at the structure, which DFT may not use (8 atoms): 6 s on 4 vCPUs (Intel Xeon).", "The learned potential PET-OMat, screening and relaxations of candidate slabs, 3 runs (at most 128 atoms): from 65 s (1 face) to 6.7 min (15 faces) on 16 vCPUs (AMD EPYC), summing to 9.0 min.", "r²SCAN+rVV10 single point, 10 runs: from 33 s (8 atoms, 140 k-points) to 4.4 min (16 atoms, 480 k-points) on 4 vCPUs, summing to 18 min.", "r²SCAN+rVV10 single point, 17 runs: from 35 s (48 atoms, 6 k-points, cell with vacuum) to 4.6 min (64 atoms, 40 k-points, cell with vacuum) on 16 vCPUs (AMD EPYC), summing to 32 min.", "r²SCAN+rVV10 relaxation in a fixed cell, 7 runs (cell with vacuum): from 90 s (48 atoms, 8 k-points, 7 steps) to 5.5 min (64 atoms, 20 k-points, 6 steps) on 16 vCPUs (AMD EPYC), summing to 17 min.", "HSE06 single point (8 atoms, 75 k-points): 19 s on 16 vCPUs (AMD EPYC).", "HSE06 single point with band energies (8 atoms, 75 k-points, bands at 5 k-points): 31 s on 16 vCPUs (AMD EPYC).", "r²SCAN+rVV10 single point with band energies, 2 runs (8 atoms, bands at 1 k-point): 16 s (75 k-points) and 31 s (5×5×5 k-mesh) on 4 vCPUs.", "r²SCAN+rVV10 single point with band energies, 2 runs (64 atoms, 15 k-points, bands at 14 k-points, cell with vacuum): 2.1 to 3.4 min each on 16 vCPUs (AMD EPYC).", "HSE06 single point, 3 runs (48 atoms, 6 k-points, cell with vacuum): 39 to 95 min each on 32 vCPUs (AMD EPYC), summing to 2.9 h.", "Together these used 113 vCPU-hours.", "These runs were for 6 cuts of its faces together."]}}